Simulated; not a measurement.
{"formula": "RbNa2BO3", "space_group": "Pmmn", "property": "lattice thermal conductivity", "of": {"temperature_K": 300}, "method": {"name": "the phonons' Boltzmann equation with three-phonon, four-phonon and isotope scattering, and wave-like tunnelling between branches, on forces from r²SCAN", "program": "The DFT code, phono3py 4.13 and FourPhonon 1.3, with our own scripts for the force constants", "known_error": "In our test of r²SCAN near 300 K on 44 crystals that are bonded in three dimensions, it lay typically 13% above single crystals' measured values and 50% above polycrystals', and one in ten was off by a factor of 2."}, "notes": ["The conductivity is a mean over directions, for the perfect lattice as it is at 0 K, whether or not that survives to this temperature.", "The force constants were fitted to the forces in 100 randomly displaced supercells, with Born charges found by perturbation theory with r²SCAN.", "The strongest bonds set the cubic forces' share, which says little of a loosely held atom.", "The carriers' medians are weighted by the heat that each mode carries, and that of the free path needn't be the product of the other two. These medians follow whichever modes still carry the heat, so more scattering can raise them.", "Branches are counted from the lowest at each wavevector.", "The phonons' mesh has 567 wavevectors, and a listed mode's share of the heat is that of all its equivalent wavevectors together. The modes nearest Γ also stand for the longer waves that the mesh misses, so their shares, and those of the lowest frequencies, depend on the mesh. The four-phonon rates are sampled at random, so the lifetime and share of a mode that is scattered mostly that way can be far off.", "Tunnelling between branches is in the conductivity, and is left out of the shares of the heat and of the medians.", "The grains' walls are taken to scatter every phonon. The values by axis within one grain have the bulk crystal's tunnelling.", "An element's sites are numbered in the order in which the structure lists them.", "Wavevectors q are in the reciprocal axes of the conventional cell.", "The remaining notes are on the crystal's structure and ground state.", "The gap in r²SCAN is typically 20 to 30% too narrow, by our tests."], "structure": {"origin_choice": 2, "cell": {"a": 5.668, "b": 6.084, "c": 5.526}, "sites": [["Rb", "2a", 0.25, 0.25, 0.1104], ["Na", "4e", 0.25, 0.5187, 0.6343], ["B", "2b", 0.25, 0.75, 0.2133], ["O", "2b", 0.25, 0.75, 0.9639], ["O", "4f", 0.5398, 0.25, 0.655]], "relaxed_in": "r²SCAN", "starting_structure": "a measured one from the Crystallography Open Database"}, "values": {"conductivity_W_per_m_K": 2.6, "conductivity_by_axis_W_per_m_K": {"a": 2.9, "b": 2.4, "c": 2.4}, "isotopically_pure_conductivity_W_per_m_K": 2.6, "conductivity_in_100_nm_grains_W_per_m_K": 2.2, "conductivity_by_axis_within_one_100_nm_grain_W_per_m_K": {"a": 2.5, "b": 2.0, "c": 2.0}, "frequency_below_which_heat_is_carried_in_100_nm_grains_cm-1": {"50%": 70, "90%": 214}, "percent_of_heat_by_the_lowest_three_branches_in_100_nm_grains": 54, "lattice_thermal_diffusivity_mm2_per_s": 1.1, "isochoric_heat_capacity_MJ_per_m3_K": 2.29, "heat_carriers": {"median_free_path_nm": 7.8, "median_speed_km_per_s": 2.4, "median_lifetime_ps": 3.6, "percent_of_heat_capacity_that_carries_half_the_heat": 1.8}, "frequency_below_which_heat_is_carried_cm-1": {"50%": 56, "90%": 204}, "percent_of_heat_by_frequency_cm-1": {"0 to 50": 43, "50 to 75": 19, "75 to 100": 6, "100 to 125": 7, "125 to 150": 7, "150 to 175": 5, "175 to 200": 3, "200 to 225": 3, "225 to 250": 3, "over 250": 4}, "percent_of_heat_by_branch": {"1": 17, "2": 24, "3": 20, "4": 2, "5": 2, "6": 2, "7 to 42": 33}, "modes_that_carry_the_most_heat": [{"branch": 3, "at": "q = (1/9, 0, 0)", "equivalent_wavevectors": 2, "frequency_cm-1": 42, "speed_km_per_s": 6.1, "lifetime_ps": 16, "percent_of_heat": 3.4}, {"branch": 3, "at": "q = (1/9, 0, 1/9)", "equivalent_wavevectors": 4, "frequency_cm-1": 45, "speed_km_per_s": 4.9, "lifetime_ps": 11, "percent_of_heat": 2.8}, {"branch": 3, "at": "q = (0, 1/7, 0)", "equivalent_wavevectors": 2, "frequency_cm-1": 39, "speed_km_per_s": 4.7, "lifetime_ps": 16, "percent_of_heat": 2.6}, {"branch": 2, "at": "q = (1/9, 1/7, 1/9)", "equivalent_wavevectors": 8, "frequency_cm-1": 42, "speed_km_per_s": 3.7, "lifetime_ps": 9.4, "percent_of_heat": 2.5}, {"branch": 3, "at": "q = (0, 0, 1/9)", "equivalent_wavevectors": 2, "frequency_cm-1": 37, "speed_km_per_s": 5.1, "lifetime_ps": 15, "percent_of_heat": 2.4}, {"branch": 3, "at": "q = (0, 1/7, 1/9)", "equivalent_wavevectors": 4, "frequency_cm-1": 50, "speed_km_per_s": 4.3, "lifetime_ps": 9.3, "percent_of_heat": 2.0}, {"branch": 2, "at": "q = (1/9, 0, 1/9)", "equivalent_wavevectors": 4, "frequency_cm-1": 37, "speed_km_per_s": 4.0, "lifetime_ps": 12, "percent_of_heat": 1.9}, {"branch": 2, "at": "q = (1/9, 1/7, 0)", "equivalent_wavevectors": 4, "frequency_cm-1": 35, "speed_km_per_s": 3.1, "lifetime_ps": 16, "percent_of_heat": 1.9}], "heat_capacity_weighted_anharmonic_linewidth_percent_of_frequency": 3.6, "cubic_forces_at_classical_thermal_displacements_percent_of_harmonic": 16, "four_phonon_percent_of_heat_carrying_phonons_scattering": 17, "tunnelling_percent_of_conductivity": 13}, "ground_state": {"method": "r²SCAN", "program": "dft", "energy_above_hull_meV_per_atom": 0, "magnetic_order": "none"}, "notes_on_the_results": {"notes": ["The conductivity would be 21% higher without four-phonon scattering, and unchanged in the relaxation-time approximation.", "Our own correction for the longest sound waves, which phono3py's mesh samples poorly, gives 10% of the conductivity.", "Tunnelling isn't calculated again for the mean values without four-phonon scattering, with one isotope of each element and in grains, but is held at 0.34 W/(m K).", "By the fitted force constants, the lowest optical mode at Γ is 75 cm⁻¹, moving the atoms mostly along c, with 91% of its kinetic energy on Rb; and the lowest mode of the waves that double the cell, at q = (0, 1/2, 0), is 45 cm⁻¹, moving the atoms mostly along a, with 59% of its kinetic energy on Rb, 22% on O (14% on O2) and 15% on Na.", "A separate calculation of its harmonic spectrum, by frozen waves, found no imaginary mode at its own wavevectors."]}, "run_times": {"this_property": ["Drawing of randomly displaced supercells: 1 s on 4 vCPUs (AMD EPYC).", "r²SCAN single point, 62 runs: from 7 s (70 atoms, 4 k-points) to 19 s (42 atoms, 18 k-points) on 16 vCPUs (AMD EPYC), summing to 12 min.", "r²SCAN single point, 42 runs: from 9 s (42 atoms, 4 k-points) to 27 s (56 atoms, 6 k-points) on 4 vCPUs (AMD EPYC), summing to 11 min.", "r²SCAN DFPT permittivity and Born charges with their ground state (14 atoms, 54 k-points, further k-points of its own for the field's response): 11 s on 16 vCPUs (AMD EPYC).", "phono3py and FourPhonon, phonon Boltzmann transport with three-phonon scattering and randomly sampled four-phonon processes, after a fit of force constants to given forces (14 atoms, 567 three-phonon q-points): 3.5 min on 16 vCPUs (AMD EPYC).", "Together these used 4.9 vCPU-hours."]}}